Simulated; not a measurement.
{"material": "amorphous Si₄O₅N₂", "defect": "Os in place of Si", "method": "These results are calculated by density functional theory, in the hybrid HSE06 unless a key names another functional. The film is modelled by 6 periodic cells, with no surface, which were chosen from 32 for a low energy, a wide gap and few dangling bonds. First learned NEP potentials quenched them from the melt at about 4 K/ps and a chosen density, with springs against gas molecules, and the learned PET-MAD-S 1.6 annealed those. r²SCAN then aged each by keeping whichever of over 100 local disturbances lowered it, and r²SCAN+rVV10 relaxed it to zero stress. Plain r²SCAN then relaxed its atoms once more. Each site is a random Si atom of a cell. The film only relaxes about the defect, and isn't melted or annealed with it, so an impurity that was there during growth may be bonded otherwise. Our plane-wave PAW DFT code relaxed each charge at fixed volume and spin, first in r²SCAN (500 eV) from distorted starts and from the neighbouring charges' structures, and then in HSE06 (450 eV) from the best of those, at the k-point (¼, ¼, ¼), with Γ too for the band edges. Spin–orbit coupling and zero-point motion are left out. Charged cells have Kumagai and Oba's correction, and vertical levels that of Gake et al., both in our own code, with the film's dielectric constants from perturbation theory in r²SCAN, at Γ in one to three of its cells.", "known_error": "In our tests, mostly on vacancies, H and main-group guests in oxides and nitrides, a site's thermodynamic level in HSE06 moved by 0.05 eV in VASP at the same structures (root mean square), by 0.2 in a cell four times as large, and by 0.2 with 60% more starts, which moved a mean of six sites by 0.1. Most hardly moved, and a few by 1 eV or more. Those starts moved HSE06's vertical levels by 0.4 eV, and formation energies in both HSE06 and r²SCAN by 0.2, apart from two sites in Si₃N₄. Where we compared them, HSE06's gaps of such cells lay from about 1.5 eV under measured ones (SiO₂ and AlN) to about 1 over (Nb₂O₅), so whether a level near an edge is in a real film's gap isn't settled.", "check_against_measurements": "We found no measured level of an identified defect in an amorphous nitride. In HSE06, eleven vertical levels in amorphous oxides were 0.9 eV from measured absorption, photoemission and detrapping energies (root mean square), which misses our bar of 0.6, though an absorption also has the attraction that these leave out. The error in a change was 1.2 eV, against 2.1 for predicting none. HSE06's thermodynamic levels in two silicate glasses failed against redox potentials in melts: under 80% of pairs were in order, and changes were worse than predicting none. A melt compensates each charge and these cells don't, and the errors follow the defect's charge, by about 1 eV for each unit.", "warnings": ["Some of these results are doubtful; see the notes after them."], "definitions": "A level is the Fermi level at which two relaxed charges are equal in energy, whatever barrier lies between them. A vertical level keeps the atoms of its first charge, and has no attraction between electron and hole. Each method's edges are its own highest filled and lowest empty levels of the same cell with nothing added. They can be tail states, and they and the film's own traps can lie on the miscoordinated atoms that a fast quench leaves. U is the level at which a charge gains an electron less that at which it loses one. It is given only at sites where every carrier is on or beside the defect, and the spin on the Os changes in both steps with no bond between anions made or broken, so its mean needn't be the difference of the mean levels. A carrier counts as spread if under about half of it lies in a sphere of 15 atoms' volume. So small a cell can't hold a shallow, hydrogen-like state. A state with no unpaired electron is spin-restricted. Each method has its own state of each charge, which is the lowest that it found, except that one with a spread carrier has to be 0.7 eV lower to count, and one with a carrier trapped elsewhere 0.5 eV. Charges that weren't tried can be lower, as the film itself can trap further carriers. A bond is any contact within 0.45 Å of the covalent radii's sum that no third atom bridges at over 80°. Formation energies have the Fermi level at the method's own valence edge, and exchange atoms with hcp Os and Si. They leave out what the glass itself gained, where undoing the defect shows a gain. If the Os held all the change, its formal valence would be the charge plus 4. An atom's spin or share is that in its Voronoi cell.", "charges_tried": ["+2", "+1", "0", "−1", "−2"], "site": "2 of 6", "place_angstrom": [5.83, 2.75, 3.75], "bonds_of_the_Si_that_was_there_in_r2scan": "O at 1.60, O at 1.60, O at 1.61, N at 1.72 Å", "the_host_cells_atoms_by_number_of_bonds_in_r2scan": {"N": {"3": 20}, "O": {"2": 50}, "Si": {"4": 40}}, "structure_before_relaxing_made_from_the_r2scan_host": {"lattice_angstrom": [[11.634, -0.256, 0.171], [-0.246, 10.845, -0.217], [0.17, -0.221, 11.274]], "positions_angstrom": {"N1": [8.32, 10.47, 7.7], "N2": [6.98, 2.44, 10.48], "N3": [9.08, 9.71, 2.35], "N4": [3.96, 1.21, 9.97], "N5": [8.33, 8.08, 0.65], "N6": [2.62, 1.89, 1.25], "N7": [1.81, 10.09, 5.14], "N8": [1.41, 1.36, 3.61], "N9": [5.89, -0.08, 9.21], "N10": [10.74, 10.32, 4.77], "N11": [5.42, 3.19, 5.36], "N12": [10.48, 3.26, 8.0], "N13": [1.07, 9.55, 2.85], "N14": [8.21, -0.28, 4.99], "N15": [11.22, 9.08, 0.45], "N16": [10.86, 7.43, 2.22], "N17": [5.6, 4.95, 9.58], "N18": [10.18, 1.37, 3.58], "N19": [5.34, 3.08, 8.09], "N20": [-0.11, 7.8, 4.72], "O21": [5.24, 10.31, 4.9], "O22": [11.15, 0.43, 7.83], "O23": [4.52, 2.61, 2.85], "O24": [7.87, 3.74, 8.15], "O25": [1.38, 0.36, 10.49], "O26": [5.9, 7.86, 4.61], "O27": [11.75, 2.07, 5.91], "O28": [9.12, 4.36, 5.88], "O29": [1.71, 5.86, 5.17], "O30": [5.25, 1.02, 0.85], "O31": [6.88, 5.55, 5.53], "O32": [10.81, 0.75, 0.96], "O33": [8.95, 2.41, 1.3], "O34": [11.31, 6.09, 7.1], "O35": [4.63, 5.37, 6.89], "O36": [10.32, 8.5, 7.99], "O37": [0.43, 4.8, 9.52], "O38": [9.09, 1.88, 6.39], "O39": [10.16, 10.27, 9.82], "O40": [7.41, 8.49, 9.22], "O41": [11.44, 5.17, 3.67], "O42": [3.54, 6.33, 0.11], "O43": [1.93, 2.99, 10.53], "O44": [6.6, 1.35, 3.65], "O45": [4.68, 5.6, 4.21], "O46": [3.8, 8.44, 5.98], "O47": [1.3, 2.67, 8.06], "O48": [5.39, 4.92, 1.01], "O49": [9.62, 3.59, 10.44], "O50": [6.78, 3.88, 3.09], "O51": [9.83, 5.87, 9.06], "O52": [6.67, 6.44, 2.63], "O53": [2.02, 3.88, 3.31], "O54": [6.73, 1.18, 6.71], "O55": [2.93, 9.96, 7.92], "O56": [6.09, 7.11, 11.06], "O57": [4.26, 7.54, 2.4], "O58": [2.06, 6.27, 2.49], "O59": [3.76, 0.11, 2.95], "O60": [8.78, 6.82, 6.79], "O61": [7.9, 4.72, 0.89], "O62": [6.95, 9.66, 11.48], "O63": [6.14, 9.01, 7.02], "O64": [4.24, 1.04, 7.07], "O65": [9.13, 6.36, 4.19], "O66": [6.45, 9.67, 2.68], "O67": [0.09, 3.08, 1.82], "O68": [2.95, 4.62, 8.71], "O69": [2.01, 8.18, 0.84], "O70": [1.51, 8.06, 6.86], "Si71": [2.51, 9.27, 6.49], "Si72": [5.29, 8.89, 5.67], "Si73": [1.54, 2.6, 2.43], "Si74": [11.56, 1.11, 4.63], "Si75": [6.72, -0.16, 4.16], "Si76": [0.34, 9.4, 4.43], "Si77": [10.49, 4.37, 9.31], "Si78": [3.0, 7.06, 1.46], "Si79": [7.26, 8.17, 10.78], "Si80": [9.61, -0.23, 3.99], "Si81": [10.37, 1.9, 1.97], "Si82": [0.77, 6.97, 5.93], "Si83": [4.51, 4.57, 8.3], "Si84": [0.61, 8.67, 1.5], "Si85": [8.27, 3.31, 0.14], "Si86": [5.39, 4.93, 5.53], "Si87": [6.72, 4.99, 1.93], "Si88": [8.46, 5.8, 5.57], "Si89": [2.5, 1.51, 10.84], "Si90": [2.34, -0.09, 3.72], "Si91": [1.65, 3.8, 9.18], "Si92": [5.25, 5.72, 11.05], "Si93": [8.2, 0.55, 6.51], "Si94": [1.43, 5.33, 3.64], "Si95": [11.58, -0.48, 11.16], "Si96": [4.25, 0.28, 8.54], "Si97": [6.59, 3.53, 9.15], "Si98": [11.54, 2.0, 7.51], "Si99": [5.68, 1.1, 10.53], "Si100": [7.59, 9.44, 1.58], "Si101": [9.94, 10.1, 8.23], "Si102": [10.06, 6.89, 7.78], "Si103": [6.86, 9.72, 8.29], "Si104": [9.06, 3.33, 7.1], "Si105": [5.33, 6.9, 3.45], "Si106": [5.42, 2.12, 6.72], "Si107": [4.08, 1.36, 1.93], "Si108": [10.67, 6.61, 3.7], "Si109": [9.84, 8.48, 1.32], "Os110": [5.83, 2.75, 3.75]}}, "gap_in_hse06_ev": 5.33, "gap_in_r2scan_ev": 4.35, "levels": [{"charges": "+2/+1", "above_valence_edge_in_hse06_ev": -0.38, "below_conduction_edge_in_hse06_ev": 5.71, "above_valence_edge_in_r2scan_ev": -1.16, "notes_on_hse06": ["Here it lies below the valence edge, so charge +2 is at best metastable.", "Here a carrier lies mainly on the film's atoms beyond the defect's first neighbours at charge +2, in a trap that the film has anyway or that the defect made."]}, {"charges": "+1/0", "above_valence_edge_in_hse06_ev": 1.14, "below_conduction_edge_in_hse06_ev": 4.18, "above_valence_edge_in_r2scan_ev": 0.7}, {"charges": "0/−1", "above_valence_edge_in_hse06_ev": 3.09, "below_conduction_edge_in_hse06_ev": 2.23, "above_valence_edge_in_r2scan_ev": 2.29}, {"charges": "−1/−2", "above_valence_edge_in_hse06_ev": 3.64, "below_conduction_edge_in_hse06_ev": 1.68, "above_valence_edge_in_r2scan_ev": 2.79}], "vertical_levels": [{"from_charge": "+1", "to_charge": "0", "above_valence_edge_in_hse06_ev": 2.05, "below_conduction_edge_in_hse06_ev": 3.28}, {"from_charge": "0", "to_charge": "+1", "above_valence_edge_in_hse06_ev": 0.24, "below_conduction_edge_in_hse06_ev": 5.09}, {"from_charge": "0", "to_charge": "−1", "above_valence_edge_in_hse06_ev": 5.02, "below_conduction_edge_in_hse06_ev": 0.31}, {"from_charge": "−1", "to_charge": "0", "above_valence_edge_in_hse06_ev": 1.29, "below_conduction_edge_in_hse06_ev": 4.03}, {"from_charge": "−1", "to_charge": "−2", "above_valence_edge_in_hse06_ev": 5.82, "below_conduction_edge_in_hse06_ev": -0.5, "notes_on_hse06": ["Here it lies within the conduction band."]}, {"from_charge": "−2", "to_charge": "−1", "above_valence_edge_in_hse06_ev": 1.79, "below_conduction_edge_in_hse06_ev": 3.54}], "u_by_charge_in_hse06_ev": {"0": 1.95, "−1": 0.55}, "states_in_hse06": [{"charge": "+2", "unpaired_electrons": 2, "carriers": "some trapped elsewhere in the film", "formation_energy_in_r2scan_ev": 9.62, "correction_included_in_hse06_ev": 1.62, "bonds_of_the_added_Os": "O at 1.80, O at 1.80, N at 1.86, O at 1.89, O at 2.33 Å", "atoms_with_most_spin": [{"atom": "Os110", "spin": 0.66}, {"atom": "N13", "spin": 0.57, "from_the_added_atom_angstrom": 6.3, "bonds": "Si at 1.74, Si at 1.76, Si at 1.80 Å"}, {"atom": "N8", "spin": 0.22, "from_the_added_atom_angstrom": 4.8, "bonds": "Si at 1.71, Si at 1.73, Si at 1.74 Å"}, {"atom": "O50", "spin": 0.13, "from_the_added_atom_angstrom": 1.8, "bonds": "Si at 1.67, Os at 1.80 Å"}], "other_minima": [{"uncorrected_energy_over_this_in_hse06_ev": 0.63, "unpaired_electrons": 0, "carriers": "on or beside the defect"}], "unpaired_electrons_tried_in_either_method": [0, 2], "starts": {"HSE06": 2, "r²SCAN": 16}, "largest_force_ev_per_angstrom": 0.009, "relaxed_positions_of_atoms_that_moved_over_0.15_angstrom": {"N11": [5.37, 3.23, 5.52], "N14": [8.14, -0.15, 4.92], "O23": [4.31, 2.74, 2.73], "O26": [5.83, 7.73, 4.66], "O44": [6.28, 1.36, 3.49], "O45": [4.95, 5.31, 4.11], "O48": [5.54, 5.01, 1.04], "O49": [9.7, 3.48, 10.38], "O50": [7.19, 3.95, 2.94], "O52": [6.81, 6.52, 2.62], "O53": [1.93, 3.77, 3.39], "O57": [4.27, 7.38, 2.46], "O58": [2.07, 6.12, 2.49], "O61": [8.05, 4.81, 0.69], "O69": [2.03, 8.14, 0.99], "Si86": [5.45, 4.98, 5.68], "Si87": [6.96, 5.15, 1.79], "Os110": [5.76, 3.17, 3.7]}}, {"charge": "+1", "unpaired_electrons": 1, "carriers": "on or beside the defect", "lowest_of_the_charges_tried_at_fermi_levels": "below 1.14 eV", "formation_energy_in_r2scan_ev": 8.46, "correction_included_in_hse06_ev": 0.54, "bonds_of_the_added_Os": "O at 1.79, O at 1.81, N at 1.86, O at 1.89, O at 2.34 Å", "atoms_with_most_spin": [{"atom": "Os110", "spin": 0.66}, {"atom": "O50", "spin": 0.12, "from_the_added_atom_angstrom": 1.8, "bonds": "Si at 1.67, Os at 1.81 Å"}, {"atom": "O44", "spin": 0.1, "from_the_added_atom_angstrom": 1.9, "bonds": "Si at 1.62, Os at 1.89 Å"}], "other_minima": [{"uncorrected_energy_over_this_in_hse06_ev": 0.89, "unpaired_electrons": 3}], "unpaired_electrons_tried_in_either_method": [1, 3], "starts": {"HSE06": 2, "r²SCAN": 12}, "largest_force_ev_per_angstrom": 0.011, "relaxed_positions_of_atoms_that_moved_over_0.15_angstrom": {"N11": [5.38, 3.24, 5.51], "N14": [8.16, -0.15, 4.92], "O23": [4.32, 2.72, 2.73], "O26": [5.79, 7.73, 4.65], "O44": [6.33, 1.37, 3.49], "O45": [4.95, 5.32, 4.1], "O48": [5.54, 5.0, 1.04], "O50": [7.2, 3.97, 2.95], "O52": [6.8, 6.53, 2.62], "O57": [4.26, 7.39, 2.43], "O61": [8.05, 4.82, 0.7], "Si86": [5.45, 4.99, 5.67], "Si87": [6.96, 5.16, 1.8], "Os110": [5.76, 3.16, 3.69]}}, {"charge": "0", "unpaired_electrons": 0, "carriers": "on or beside the defect", "lowest_of_the_charges_tried_at_fermi_levels": "above 1.14 eV and below 3.09 eV", "formation_energy_in_r2scan_ev": 9.16, "bonds_of_the_added_Os": "O at 1.81, O at 1.88, N at 1.88, O at 1.97, O at 2.37 Å", "other_minima": [{"uncorrected_energy_over_this_in_hse06_ev": 0.52, "unpaired_electrons": 2}, {"uncorrected_energy_over_this_in_hse06_ev": 0.88, "unpaired_electrons": 4}], "unpaired_electrons_tried_in_either_method": [0, 2, 4], "starts": {"HSE06": 3, "r²SCAN": 21}, "largest_force_ev_per_angstrom": 0.006, "relaxed_positions_of_atoms_that_moved_over_0.15_angstrom": {"N11": [5.36, 3.27, 5.58], "N14": [8.14, -0.13, 4.91], "O23": [4.28, 2.74, 2.68], "O35": [4.65, 5.5, 7.01], "O44": [6.31, 1.36, 3.41], "O45": [4.87, 5.38, 4.17], "O48": [5.53, 4.99, 1.05], "O50": [7.24, 3.86, 2.89], "O61": [8.01, 4.82, 0.69], "Si75": [6.63, -0.04, 4.07], "Si86": [5.42, 4.99, 5.7], "Si87": [6.94, 5.07, 1.85], "Os110": [5.69, 3.2, 3.73]}}, {"charge": "−1", "unpaired_electrons": 3, "carriers": "on or beside the defect", "lowest_of_the_charges_tried_at_fermi_levels": "above 3.09 eV and below 3.64 eV", "formation_energy_in_r2scan_ev": 11.44, "correction_included_in_hse06_ev": 0.18, "bonds_of_the_added_Os": "O at 1.89, O at 1.95, O at 1.97, N at 1.99 Å", "atoms_with_most_spin": [{"atom": "Os110", "spin": 2.19}, {"atom": "O50", "spin": 0.21, "from_the_added_atom_angstrom": 1.9, "bonds": "Si at 1.61, Os at 1.95 Å"}, {"atom": "O23", "spin": 0.18, "from_the_added_atom_angstrom": 1.9, "bonds": "Si at 1.61, Os at 1.89 Å"}, {"atom": "O44", "spin": 0.17, "from_the_added_atom_angstrom": 2.0, "bonds": "Si at 1.61, Os at 1.97 Å"}], "other_minima": [{"uncorrected_energy_over_this_in_hse06_ev": 0.49, "unpaired_electrons": 1}, {"uncorrected_energy_over_this_in_hse06_ev": 0.6, "unpaired_electrons": 3}, {"uncorrected_energy_over_this_in_hse06_ev": 0.89, "unpaired_electrons": 5}], "unpaired_electrons_tried_in_either_method": [1, 3, 5], "starts": {"HSE06": 4, "r²SCAN": 27}, "largest_force_ev_per_angstrom": 0.046, "relaxed_positions_of_atoms_that_moved_over_0.15_angstrom": {"N11": [5.29, 3.36, 5.47], "N13": [0.9, 9.46, 2.84], "O21": [5.27, 10.44, 4.72], "O23": [4.34, 1.82, 3.38], "O35": [4.64, 5.49, 7.03], "O44": [6.86, 1.11, 2.91], "O46": [3.83, 8.61, 5.91], "O48": [5.51, 4.91, 1.16], "O50": [7.29, 4.04, 3.26], "O59": [3.51, -0.32, 2.59], "O63": [6.12, 9.2, 6.95], "O66": [6.48, 9.43, 2.7], "Si72": [5.31, 9.06, 5.58], "Si75": [6.76, -0.13, 3.93], "Si87": [6.89, 5.02, 2.05], "Si90": [2.25, -0.22, 3.62], "Si107": [4.04, 1.11, 1.97], "Os110": [5.99, 2.68, 3.73]}}, {"charge": "−2", "unpaired_electrons": 0, "carriers": "on or beside the defect", "lowest_of_the_charges_tried_at_fermi_levels": "above 3.64 eV", "formation_energy_in_r2scan_ev": 14.23, "correction_included_in_hse06_ev": 0.89, "bonds_of_the_added_Os": "O at 1.84, N at 1.97, O at 2.02, O at 2.13, Si at 2.25 Å", "other_minima": [{"uncorrected_energy_over_this_in_hse06_ev": 0.08, "unpaired_electrons": 0}], "unpaired_electrons_tried_in_either_method": [0, 2, 4], "starts": {"HSE06": 2, "r²SCAN": 21}, "largest_force_ev_per_angstrom": 0.027, "relaxed_positions_of_atoms_that_moved_over_0.15_angstrom": {"N3": [8.87, 9.77, 2.32], "N5": [8.7, 7.84, 0.24], "N11": [5.72, 3.06, 5.31], "N14": [8.1, -0.17, 4.99], "N15": [11.19, 9.31, 0.62], "N16": [10.79, 7.56, 2.27], "O21": [5.1, 10.2, 5.16], "O23": [4.87, 2.47, 2.71], "O25": [1.34, 0.51, 10.61], "O30": [5.18, 0.82, 0.76], "O32": [10.55, 0.95, 0.81], "O33": [9.12, 2.9, 1.42], "O35": [4.67, 5.19, 6.72], "O40": [7.41, 8.58, 9.35], "O42": [3.57, 6.5, 0.02], "O44": [7.5, 1.15, 2.34], "O46": [3.76, 8.31, 6.16], "O50": [6.96, 4.08, 3.04], "O52": [6.63, 6.6, 2.53], "O54": [6.72, 1.09, 6.89], "O58": [2.09, 6.13, 2.35], "O61": [7.77, 4.91, 0.65], "O62": [7.11, 9.68, 11.6], "O63": [6.15, 8.86, 7.13], "O66": [6.19, 9.78, 2.83], "Si72": [5.25, 8.75, 5.81], "Si75": [6.4, -0.02, 4.32], "Si79": [7.46, 8.19, 10.94], "Si85": [8.28, 3.47, 0.16], "Si86": [5.52, 4.81, 5.36], "Si95": [11.52, -0.35, 11.22], "Si100": [7.32, 10.36, 1.82], "Si109": [9.7, 8.56, 1.29], "Os110": [6.38, 2.14, 3.7]}}], "notes_on_the_results": {"warnings": ["HSE06 often shares a hole between two O in silica, as at five of our six sites of Al there, where spin resonance finds it on one."]}}